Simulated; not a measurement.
{"formula": "MnN4H8Cl2", "space_group": "C2/m", "property": "lattice thermal conductivity", "of": {"temperature_K": 300}, "method": {"name": "the phonons' Boltzmann equation with three-phonon, four-phonon and isotope scattering but none by spins, and wave-like tunnelling between branches, on forces from r²SCAN+rVV10", "program": "The DFT code, phono3py 4.13 and FourPhonon 1.3, with our own scripts for the force constants", "known_error": "In our tests near 300 K, some in PBEsol, crystals that were too anharmonic for this method or had imaginary modes came out at 0.3 to 4 times the measured value."}, "notes": ["Wavevectors q are in the reciprocal axes of the conventional cell.", "The remaining notes are on the crystal's structure and ground state.", "Without a U, the gap in r²SCAN+rVV10 of a compound with moments on an open d shell can be several times too narrow.", "r²SCAN+rVV10 can choose the wrong magnetic order, or give one to a crystal that really has none."], "caution": "Some of these results are doubtful; see the notes after them.", "values": {"conductivity_W_per_m_K": null}, "structure": {"cell": {"a": 8.927, "b": 7.96, "c": 4.25, "beta": 107.17}, "sites": [["Mn", "2a", 0, 0, 0], ["N", "8j", 0.0518, 0.1982, 0.3979], ["H", "8j", 0.0531, 0.3151, 0.2993], ["H", "8j", 0.1607, 0.1749, 0.5547], ["Cl", "4i", 0.2896, 0, 0.0265]], "relaxed_in": "r²SCAN+rVV10", "starting_structure": "a measured one from the Crystallography Open Database"}, "ground_state": {"method": "r²SCAN+rVV10", "program": "dft", "energy_above_hull_meV_per_atom": 145, "magnetic_order": "antiferromagnetic"}, "notes_on_the_results": {"notes": ["The conductivity isn't settled, since the calculation gives its phonons a mean width of 30.1% of their frequencies, counting none as over 100%, which is too wide for the method, whose limit is 8%. That width may be the method's error, since the crystal has stiff bonds, with phonons up to 3472 cm⁻¹, and where such bonds swing, as in a molecular ion, this method can overstate four-phonon scattering. Without four-phonon scattering, whose calculated rates are unsure once they are so high, the mean width would be 4.2%. The fitted force constants give no imaginary phonon.", "Much of the heat would pass by tunnelling between modes, which this method overestimates in a crystal of weakly bound layers, chains or molecules. The solution itself came to 1.54 W/(m K), as a mean over directions. That and the figures below may be far off, and count as no values. In our tests, crystals that were too anharmonic mostly came out at 0.4 to 0.9 times their measured conductivities, but CuI at 4 times. The force constants were fitted to the forces in 48 randomly displaced supercells, with Born charges found by perturbation theory with PBEsol+U, on the crystal as relaxed in that, with a U of 3.9 eV on Mn.", "By direction, the solution came to 1.55 W/(m K) along a, 1.45 along b and 1.43 along c, and its principal values are 1.26, 1.45 and 1.91. The lowest lies 31° from c. The lowest isn't settled, since much of it is tunnelling between modes, which this method overestimates across weakly bound layers or chains. The middle principal value, 1.45, may be too high, since 66% of it is tunnelling between modes, which this method overestimates across weakly bound chains or molecules.", "The forces are those of the antiferromagnetic state that was calculated, at 0 K. Its spins then have less symmetry than the crystal, so the fit averages the force constants over their domains, and misses the harmonic forces by 0.5%. Heat that the spins carry is left out, and so is their scattering of phonons. That scattering would lower the lattice's part, above all where the spins are disordered. In our test at 300 K, MnF₂, MnO and MnTe, and NiO and Fe₂O₃ with a U, came out at 0.7 to 1.4 times their measured conductivities, but Cr₂O₃ at 3.4 times.", "The heat capacity is 2.00 MJ/(m³ K). In displacements as large as classical thermal motion's, the cubic forces are 15% of the harmonic ones. The strongest bonds set that figure, which says little of a loosely held atom. Over all the modes, most of which carry little heat, the phonons' widths are on average 30.1% of their frequencies, and would be 4.2% without four-phonon scattering. Four-phonon collisions make 43% of the scattering of those that carry the heat.", "Half of the heat is carried by phonons below 41 cm⁻¹, and nine tenths below 137, in a spectrum that reaches 3472 and whose widest gap runs from 1675 to 3369. Half is carried by free paths of over 11 nm, in modes that hold 0.52% of the heat capacity. Half is carried by phonons that are faster than 2.5 km/s, and half by those that live longer than 4.1 ps. These medians follow whichever modes still carry the heat, so more scattering can raise them.", "By frequency, in steps of 25 cm⁻¹ from zero, the shares of the heat are 14, 49, 20, 3, 3, 2, 2, 2 and 2%, with 3% above 225. By branch, counted from the lowest at each wavevector, the first 6 carry 22, 37, 27, 1, 1 and 2%, and the other 39 together 11%.", "These are the 8 modes with the largest shares of the heat on this mesh of 550 wavevectors, each with its number of equivalent wavevectors, its frequency, speed and lifetime, and their joint share: branch 3 at q = (0, 1/5, 0), ×2, 35 cm⁻¹, 4.0 km/s, 10 ps, 5.7%; branch 2 at q = (0, 1/5, 1/11), ×4, 32 cm⁻¹, 2.7 km/s, 11 ps, 4.5%; branch 3 at q = (0, 0, 1/11), ×2, 40 cm⁻¹, 5.2 km/s, 5.0 ps, 3.9%; branch 3 at q = (1/5, 0, 0), ×2, 36 cm⁻¹, 4.5 km/s, 5.9 ps, 3.7%; branch 3 at q = (1/5, 0, −1/11), ×2, 48 cm⁻¹, 5.0 km/s, 4.5 ps, 3.4%; branch 2 at q = (1/5, 0, −1/11), ×2, 27 cm⁻¹, 2.8 km/s, 11 ps, 2.7%; branch 2 at q = (1/5, 0, 0), ×2, 20 cm⁻¹, 2.7 km/s, 12 ps, 2.6%; branch 1 at q = (0, 1/5, 1/11), ×4, 26 cm⁻¹, 2.4 km/s, 7.5 ps, 2.4%. The modes nearest Γ also stand for the longer waves that the mesh misses, so their shares, and those of the lowest frequencies, depend on the mesh. The four-phonon rates are sampled at random, so the lifetime and share of a mode that is scattered mostly that way can be far off.", "It would be 55% higher without four-phonon scattering, the same with one isotope of each element, and the same by relaxation times. Tunnelling between modes gives 61% of it, or 0.94 W/(m K), which is left out of the shares of the heat above. Our own correction for the longest sound waves, which phono3py's mesh samples poorly, gives 8% of the conductivity. In grains of 100 nm, whose walls scatter every phonon, it is 1.45 W/(m K), or 94% as much. That includes 0.94 W/(m K) of tunnelling, which was calculated again with the walls' scattering added to the modes' widths. Of the heat in those grains, tunnelling aside, half is carried below 45 cm⁻¹ and nine tenths below 163, and the lowest three branches carry 83%. Tunnelling isn't calculated again for the mean values without four-phonon scattering and with one isotope of each element, but is held at 0.94 W/(m K).", "By the fitted force constants, the lowest optical mode at Γ is 85 cm⁻¹, with 55% of its kinetic energy on Cl, 34% on N and 11% on H; and the lowest mode of the waves that double the cell, at q = (1/2, 1/2, 0), is 43 cm⁻¹, with 37% of its kinetic energy on Mn, 30% on Cl and 29% on N. A mode can be low because its atoms are heavy, so these shares needn't show which atom is held most loosely.", "At 300 K its phonons are strongly damped. Heat then also shifts their frequencies, which is left out, and can change the value by a third or more. The widths and the four-phonon share may be too high, and the conductivity too low, since the crystal has stiff bonds, with phonons up to 3472 cm⁻¹, and where such bonds swing, as in a molecular ion, this method can overstate four-phonon scattering. Hydrogen's zero-point motion is large, and its effect on the force constants is left out. In our test, r²SCAN gave LiH 1.5 times its measured conductivity, and NaH 3 times a pressed pellet's.", "A separate calculation of its harmonic spectrum, by frozen waves, found no imaginary mode at its own wavevectors."]}, "run_times": {"this_property": ["Drawing of randomly displaced supercells: 4 s on 4 vCPUs (AMD EPYC).", "r²SCAN+rVV10 single point, 52 runs (spin-polarised): from 8 s (90 atoms, 4 k-points) to 35 s (150 atoms, 2×2×2 k-mesh) on 16 vCPUs (AMD EPYC), summing to 15 min.", "PBEsol+U single point (30 atoms, 36 k-points, spin-polarised): 7 s on 16 vCPUs (AMD EPYC).", "PBEsol+U relaxation, 2 runs (30 atoms, spin-polarised): 16 s (120 k-points, 2 steps) and 17 s (36 k-points, 10 steps) on 16 vCPUs (AMD EPYC).", "PBEsol+U single point with band energies, 2 runs (30 atoms, 120 k-points, spin-polarised): 20 s (bands at 30 k-points) and 23 s (bands at 150 k-points) on 16 vCPUs (AMD EPYC).", "PBEsol+U DFPT permittivity and Born charges with their ground state (30 atoms, 36 k-points, further k-points of its own for the field's response, spin-polarised): 39 s on 16 vCPUs (AMD EPYC).", "phono3py and FourPhonon, phonon Boltzmann transport with three-phonon scattering and randomly sampled four-phonon processes, after a fit of force constants to given forces (15 atoms, 550 three-phonon q-points): 9.7 min on 16 vCPUs (AMD EPYC).", "Together these used 7.1 vCPU-hours."]}}